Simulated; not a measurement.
{"material": "amorphous Ta₇₂Hf₁₉Al₉ oxide", "family": "amorphous high-κ oxides", "design": {"base": "Ta", "second": "Hf", "second_percent": 19, "third": "Al", "third_percent": 9, "fourth": null, "fourth_percent": 0, "nitrogen": 0}, "nominal_atomic_percent": {"Al": 2.71, "Hf": 5.73, "O": 69.83, "Ta": 21.72}, "method": "One cell of this glass, which learned potentials quenched from the melt and DFT then relaxed. One cell's values scatter about the glass's. Springs kept the hot anions from pairing. So fast a quench leaves more disorder than a real glass has, and the composition may really crystallise or unmix. VASP then calculated the cells in r²SCAN+rVV10 at one k-point, without spin. A cell counts as relaxed if no force is over 0.15 eV/Å. A learned potential proposes how the ions follow a strain or a field, and directions in which it slides are pinned. That can leave one cell's modulus a fifth too high. The moduli are Voigt's averages, an upper bound. Neighbours are counted within 1.32 times the cation's usual distance to its three nearest anions, and their means are over the cations. The mean bond length averages each kind of bond's median. The formation energy is from the elements' crystals and molecules, whose runs had their own cutoff and k-meshes, with no correction. The electrons' responses are plain r²SCAN's. The spectrum is of independent electrons on a finer mesh, with the empty bands raised by HSE06's shift. Tauc's line is fitted where α is 30,000 to 200,000 per cm, and no gap is given where it ends well below the cells' lowest transitions. The index is at 633 nm, from ε∞ in a finite field, with that spectrum's dispersion.", "check_against_measurements": {"summary": "Against measurements on dense films and bulk glasses of oxides and oxynitrides, this method's mean error, and its root-mean-square error in a change, were: density 1% low and 5% (45 cases); Young's modulus 18% low and 21% (29 cases); index 1% high and 3% (34 cases); dielectric constant κ 3% low and 37% (76 cases); Tauc gap 13% low and 23% (31 cases, and 1 with no value). Over amorphous materials of all sorts, they were 1% high and 2% for 50 bond lengths, and 1% high and 13% for 53 coordination numbers. No formation energy or thermal conductivity was compared.", "properties": {"density": {"bar": "met", "least_change_taken_as_resolved": "12%"}, "Young's modulus": {"bar": "missed, with an error in a change of 21% (23% among films), against a bar of 11% and 64% for predicting no change", "least_change_taken_as_resolved": "26%"}, "refractive index": {"bar": "missed, with an error in a change of 4.1% among films, against a bar of 3.5% and 19% for predicting no change", "least_change_taken_as_resolved": "7%"}, "dielectric constant κ": {"bar": "missed, with an error in a change of 37% (45% among films), against a bar of 15% and 90% for predicting no change", "least_change_taken_as_resolved": "57%"}, "Tauc gap": {"bar": "missed, with an error in a change of 23%, against a bar of 9% and 39% for predicting no change", "least_change_taken_as_resolved": "26%"}, "mean bond length": {"bar": "missed, with an error in a change of 2.7% among films, against a bar of 2% and 22% for predicting no change", "least_change_taken_as_resolved": "4%"}, "mean coordination number": {"bar": "missed, with an error in a change of 13% (15% among films), against a bar of 10% and 69% for predicting no change", "least_change_taken_as_resolved": "17%"}}}, "atoms_in_the_cell": {"Al": 3, "Hf": 6, "O": 69, "Ta": 21}, "density_g_per_cm3": 7.873, "youngs_modulus_gpa": 112.405, "mean_coordination": 5.767, "mean_bond_length_angstrom": 1.991, "formation_energy_ev_per_atom": -3.18, "static_dielectric_constant": 18.467, "refractive_index": 2.105, "tauc_gap_ev": 4.717, "bulk_modulus_gpa": 84.763, "shear_modulus_gpa": 43.943, "electronic_dielectric_constant": 4.265, "hse06_gap_between_levels_at_gamma_ev": 4.672, "failures": [], "structure_from_the_learned_potential": {"cubic_cell_side_angstrom": 10.923, "positions_angstrom": {"Al": [[0.46, 6.303, 3.257], [9.046, 0.921, 9.965], [4.722, 5.296, 1.068]], "Hf": [[7.585, 2.807, 0.869], [6.22, 6.435, 4.809], [2.661, 7.695, 1.74], [8.359, 3.242, 4.461], [2.54, 5.186, 9.801], [3.132, 6.094, 5.223]], "O": [[8.072, 2.542, 6.307], [2.97, 0.939, 1.211], [0.719, 0.111, 3.438], [6.682, 6.879, 8.804], [7.029, 0.093, 4.492], [7.536, 4.996, 4.817], [8.679, 3.891, 2.393], [10.35, 5.97, 7.339], [9.532, 1.871, 0.449], [9.581, 9.311, 3.884], [4.049, 3.891, 2.033], [10.874, 9.073, 6.024], [4.623, 0.95, 3.414], [0.557, 5.506, 9.763], [4.468, 2.786, 5.771], [1.069, 8.185, 8.379], [8.906, 5.29, 0.104], [4.083, 10.15, 10.021], [2.127, 8.414, 10.89], [2.81, 5.712, 0.841], [10.162, 10.253, 1.393], [4.796, 5.076, 10.241], [1.483, 10.822, 9.122], [6.531, 4.692, 1.233], [0.478, 7.855, 2.151], [1.919, 5.915, 6.981], [6.001, 1.605, 7.768], [5.958, 1.589, 1.011], [8.08, 1.285, 2.175], [0.277, 6.317, 5.028], [2.69, 2.42, 3.389], [6.82, 6.854, 2.804], [9.535, 6.547, 2.889], [2.07, 3.457, 10.814], [0.736, 3.272, 7.592], [2.271, 7.961, 5.714], [4.927, 6.226, 6.546], [2.121, 4.295, 5.111], [8.785, 4.197, 8.542], [3.543, 4.264, 8.231], [3.452, 9.268, 7.581], [8.259, 7.719, 0.957], [7.349, 8.055, 5.37], [2.928, 9.518, 2.561], [4.709, 7.183, 1.525], [2.841, 1.543, 7.61], [4.724, 5.024, 4.239], [7.306, 9.38, 7.865], [10.094, 1.254, 8.648], [7.657, 2.109, 9.807], [6.396, 2.637, 3.55], [0.611, 0.771, 6.222], [7.533, 9.608, 2.405], [5.316, 10.109, 1.642], [0.683, 2.197, 1.889], [2.892, 10.711, 4.969], [0.759, 4.803, 2.351], [8.498, 10.197, 10.104], [8.875, 10.784, 6.215], [2.318, 6.586, 3.411], [6.043, 4.144, 7.932], [3.582, 6.93, 9.012], [4.332, 2.039, 9.737], [9.283, 7.502, 9.276], [6.23, 8.597, 10.615], [9.621, 1.381, 4.042], [10.186, 3.822, 5.052], [4.568, 7.873, 4.636], [5.403, 10.095, 6.138]], "Ta": [[10.356, 10.671, 5.111], [6.286, 8.4, 1.527], [0.636, 7.462, 6.725], [2.043, 3.635, 1.742], [5.126, 5.951, 8.489], [3.751, 9.256, 5.745], [4.346, 2.591, 7.745], [0.585, 4.527, 6.133], [10.171, 1.099, 2.182], [8.189, 5.691, 1.821], [9.622, 8.613, 2.191], [4.535, 3.054, 3.918], [7.226, 9.773, 5.989], [2.486, 9.231, 9.245], [7.75, 8.598, 9.459], [0.907, 1.375, 7.923], [2.628, 0.342, 3.13], [9.739, 5.662, 9.245], [6.427, 0.438, 2.789], [4.417, 0.745, 0.091], [7.43, 2.903, 7.986]]}}, "structure_relaxed_by_dft": {"cubic_cell_side_angstrom": 10.85, "positions_angstrom": {"Al": [[0.529, 6.256, 3.273], [8.815, 0.872, 9.837], [4.725, 5.276, 0.991]], "Hf": [[7.667, 3.09, 0.701], [6.014, 6.419, 4.943], [2.645, 7.563, 1.667], [8.349, 2.977, 4.167], [2.273, 5.185, 9.446], [2.945, 5.948, 5.303]], "O": [[7.858, 2.403, 5.983], [3.004, 1.061, 1.155], [0.806, 0.041, 3.374], [6.807, 6.805, 8.517], [6.689, 10.616, 4.384], [7.461, 5.034, 4.276], [8.772, 3.948, 2.301], [10.108, 6.155, 7.276], [9.349, 1.744, 0.417], [9.505, 9.301, 3.817], [4.026, 3.868, 1.938], [0.064, 9.033, 5.913], [4.601, 1.001, 3.245], [0.285, 5.401, 9.732], [4.342, 2.676, 5.693], [0.949, 8.362, 8.457], [8.489, 4.705, 10.598], [4.086, 10.16, 9.965], [2.104, 8.393, 10.804], [2.824, 5.628, 0.617], [10.214, 10.126, 1.302], [5.254, 4.959, 10.189], [1.315, 0.198, 9.42], [6.487, 4.797, 1.511], [0.534, 7.755, 2.115], [1.762, 5.852, 7.303], [5.932, 1.486, 7.626], [6.115, 1.646, 0.938], [8.153, 1.508, 2.448], [0.537, 6.274, 5.092], [2.617, 2.427, 3.331], [6.578, 7.091, 3.066], [9.566, 6.556, 3.084], [1.999, 3.438, 10.531], [0.638, 3.369, 7.776], [2.382, 7.84, 5.94], [4.74, 6.173, 6.549], [1.953, 4.175, 5.36], [8.779, 4.134, 8.002], [3.609, 4.239, 8.206], [3.161, 9.52, 7.612], [8.121, 7.439, 1.241], [7.419, 7.783, 5.478], [2.968, 9.433, 2.409], [4.678, 7.109, 1.475], [2.744, 1.559, 7.666], [4.583, 4.964, 4.28], [7.896, 9.246, 7.7], [9.828, 1.187, 8.468], [7.591, 2.181, 9.609], [6.32, 2.59, 3.565], [0.618, 0.835, 6.28], [7.606, 9.69, 2.127], [5.336, 10.118, 1.543], [0.689, 2.158, 1.7], [3.069, 10.591, 4.882], [0.848, 4.774, 2.313], [8.227, 10.119, 10.128], [8.809, 10.778, 5.918], [2.383, 6.525, 3.415], [6.024, 4.055, 7.663], [3.656, 6.745, 9.053], [4.412, 2.106, 9.664], [9.245, 7.411, 9.611], [6.193, 8.345, 10.512], [9.857, 1.487, 4.01], [9.92, 3.914, 5.098], [4.571, 7.878, 4.665], [5.518, 9.668, 6.56]], "Ta": [[10.432, 10.657, 5.044], [6.237, 8.377, 1.512], [0.631, 7.504, 6.864], [2.058, 3.603, 1.555], [5.172, 5.803, 8.505], [3.798, 9.194, 5.862], [4.323, 2.519, 7.657], [0.34, 4.56, 6.243], [10.161, 1.04, 2.081], [7.922, 5.708, 2.501], [9.578, 8.53, 2.169], [4.436, 3.03, 3.856], [7.278, 9.559, 5.917], [2.347, 9.488, 9.327], [7.729, 8.461, 9.349], [0.8, 1.49, 8.0], [2.708, 0.303, 3.034], [9.409, 5.532, 9.182], [6.465, 0.516, 2.7], [4.513, 0.831, 0.099], [7.409, 2.801, 7.731]]}}, "run_times": ["melt and quench on the learned potential PET-MAD-S 1.6 (with VASP's single points, to correct its pressure), 6 runs (96 to 100 atoms): 6,678 to 10,663 s each on 4 vCPUs (AMD EPYC).", "r²SCAN+rVV10 relaxation in VASP, 6 runs (96 to 100 atoms): 572 to 2,584 s each on 16 vCPUs (AMD EPYC, Intel Xeon).", "r²SCAN response to a field in VASP, 4 runs (96 to 100 atoms): 875 to 1,578 s each on 16 vCPUs (Intel Xeon).", "r²SCAN+rVV10 force constants in VASP, 4 runs (96 to 100 atoms): 693 to 1,297 s each on 16 vCPUs (AMD EPYC, Intel Xeon).", "r²SCAN+rVV10 elastic constants in VASP, 6 runs (96 to 100 atoms): 1,045 to 2,367 s each on 16 vCPUs (AMD EPYC, Intel Xeon).", "HSE06 levels in VASP, 4 runs (96 to 100 atoms): 190 to 341 s each on 16 vCPUs (AMD EPYC, Intel Xeon).", "r²SCAN optical spectrum in VASP, 4 runs (96 to 100 atoms): 689 to 941 s each on 16 vCPUs (AMD EPYC, Intel Xeon)."]}